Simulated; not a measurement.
{"formula": "Ni5Ir4Ga4", "space_group": "I4/m", "property": "magnetic ground state among collinear orders", "method": {"name": "r²SCAN", "program": "dft", "known_error": "On metals of V to Ni other than oxides and halides in our tests, it told rightly whether a magnet has a net moment or is an antiferromagnet in 82 of 96, made strong magnets' net moments 14% too large on average, and gave moments to 13 of 22 that have no magnetic order. Its competing phases and elements may have used any of our builds. Put on one zero, their energies agreed within 0.13 meV per atom in nine of ten, but about one magnetic run in fifty ended in another state."}, "notes": ["The moments are spins alone, and a site's is that within a sphere whose radius is about 0.4 of its atom's shortest bond.", "A label such as Ni1 counts that element's sites, in the structure's order.", "The values with spin–orbit coupling rest on a further run, with no atom moved and the spins started along c. All the others leave it out.", "Moments that are too large can reverse the polarisation's sign, as they do in iron.", "In our tests r²SCAN made most magnetic metals' net moments too large, a few by over half. A weak moment can be several times too large, and even a large one may not be real."], "caution": "Some of these results are doubtful; see the notes after them.", "values": {"magnetic_order": "ferromagnetic", "kind_of_order_is_decided_in_this_method": true, "net_moment_μB_per_formula_unit": 2.08, "magnetisation_T": 0.15, "site_moments_μB": {"Ni1": 0.31, "Ni2": 0.43, "Ir": 0.09}, "spin_polarisation_at_fermi_level_percent": -38, "with_spin_orbit": {"sizes_of_spin_moments_μB": {"Ni": {"from": 0.28, "to": 0.38}}, "net_spin_moment_μB_per_formula_unit": 1.89}, "without_it_on_the_same_k_points": {"sizes_of_spin_moments_μB": {"Ni": {"from": 0.3, "to": 0.42}}, "net_spin_moment_μB_per_formula_unit": 2.04}, "list_of_orders": [{"order": "parallel spins", "energy_meV_per_magnetic_atom": 0}, {"order": "spins opposed in none of the Ni2–Ni2 pairs at 3.80 Å and half at 4.49 Å", "energy_meV_per_magnetic_atom": 4.2}, {"order": "spins opposed in none of the Ni2–Ni2 pairs at 3.80 Å and all at 4.49 Å", "energy_meV_per_magnetic_atom": 7.6}, {"order": "spins opposed in all of the Ni2–Ni2 pairs at 3.80 Å and half at 4.49 Å (0.2 μB on only 4/5 of the Ni)", "energy_meV_per_magnetic_atom": 12.6}]}, "structure": {"cell": {"a": 9.32, "c": 3.797}, "sites": [["Ni", "2a", 0, 0, 0], ["Ni", "8h", 0.3171, 0.4577, 0], ["Ir", "8h", 0.0884, 0.6167, 0], ["Ga", "8h", 0.14, 0.221, 0]], "relaxed_in": "r²SCAN", "starting_structure": "a calculated one from the Alexandria database"}, "ground_state": {"method": "r²SCAN", "program": "dft", "energy_above_hull_meV_per_atom": 49}, "notes_on_the_results": {"notes": ["By their coarse meshes of k-points, the list's energies can be several meV off.", "The polarisation is averaged over about 0.1 eV, and is negative since it favours the minority spin.", "DFT often gives a metal weak moments that the real one lacks, so this one's may not be real.", "This is the lowest state found from 11 collinear starts. The list's distances and energies, per Ni, are from rougher runs with fewer k-points, on the structure relaxed from parallel spins. With the two compared states relaxed and with the full k-points, the best other state lies 4.6 meV per Ni higher. The list leaves out the state without moments, which lies at +13.0."]}}